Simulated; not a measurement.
{"formula": "Ca2ScZrAs4", "space_group": "P2/m", "property": "orbital make-up of the electronic states", "method": {"name": "r²SCAN, with Löwdin's projections of the states", "program": "our DFT code", "known_error": "In our tests on 61 crystals, our DFT code and VASP agreed within 0.05 eV on a centre and 1 point on a share nine times in ten, but another choice of orbitals often changes a share by 10 to 60% of itself, and typically moves a centre by 0.1 eV, or by 0.3 for an early metal's d and 0.7 for a metal's p."}, "notes": ["Our DFT code projects the states on free atoms' orbitals, made orthogonal by Löwdin's method, and our own script averages over energy, so counts and shares are approximate.", "A shell's centre is the mean energy of the middle 80% of its filled states, over all its element's atoms, and its marks are the means around their 10% and 90% points. Its count includes its share of the bonds, so a formally empty shell has one too.", "Energies are from the Fermi level, and states are counted down to −17 eV. A shell may have gaps between its marks, so its centre is a mean and needn't be a level. Weight in a distant band can pull a mark far out, and the centre too.", "Densities of states are of both spins, and are converged to about 5%, except beside narrow peaks and in dips. Those at the Fermi level are averaged over about 0.1 eV, so beside a steep edge they take in its tail.", "The rest of the states lies in shells that aren't named, such as most elements' outer s, or in no orbital, as between the atoms. Most metals' empty p shells aren't projected on, so their neighbours' counts and shares take in part of that weight.", "The empty d shell of Ca is projected on for the shares, and not for the counts.", "The d shells of Ca and Sc are wide enough to take in part of the neighbours' states, so their weight in the filled states and at the Fermi level can be too high."], "structure": {"cell": {"a": 6.889, "b": 3.976, "c": 7.16, "beta": 108.66}, "sites": [["Ca", "1a", 0, 0, 0], ["Ca", "1e", 0.5, 0.5, 0], ["Sc", "1f", 0, 0.5, 0.5], ["Zr", "1g", 0.5, 0, 0.5], ["As", "2m", 0.2429, 0, 0.7238], ["As", "2n", 0.2596, 0.5, 0.2753]], "relaxed_in": "r²SCAN", "starting_structure": "a calculated one from the Alexandria database"}, "values": {"filled_shells": {"Sc 3d": {"electrons_per_atom": 1.7, "centre_eV": null, "lower_mark_eV": null, "upper_mark_eV": -0.6}, "Zr 4d": {"electrons_per_atom": 2.8, "centre_eV": null, "lower_mark_eV": null, "upper_mark_eV": -1.0}, "As 4s": {"electrons_per_atom": 1.7, "centre_eV": -9.87, "lower_mark_eV": -10.5, "upper_mark_eV": -8.7}, "As 4p": {"electrons_per_atom": 4.3, "centre_eV": -1.74, "lower_mark_eV": -3.2, "upper_mark_eV": -0.5}}, "states_at_the_fermi_level_per_eV_per_atom": 0.29, "mean_states_per_eV_per_atom_in_ranges_from_the_fermi_level": {"−1.5 to 0 eV": 0.83, "−0.3 to 0 eV": 0.41, "0 to 0.3 eV": 0.23, "0 to 1.5 eV": 0.15}, "shares_at_the_fermi_level_percent": {"As 4p": 72, "Ca 3d": 12, "Zr 4d": 7, "Sc 3d": 6, "As 4s": 1, "the rest": 2}, "states_at_the_fermi_level_per_eV_per_atom_of_its_element": {"Ca 3d": 0.13, "Sc 3d": 0.15, "Zr 4d": 0.17, "As 4s": 0.004, "As 4p": 0.42}}, "ground_state": {"method": "r²SCAN", "program": "our DFT code", "energy_above_hull_meV_per_atom": 45, "magnetic_order": "none"}, "notes_on_the_results": {"notes": ["Part of Sc 3d lies far down, among the s bands, which pull its lower mark down to −6.7 eV, and can pull its centre too, which comes out at −1.68 eV, so neither is given as a value.", "Part of Zr 4d lies far down, among the s bands, which pull its lower mark down to −7.3 eV, and can pull its centre too, which comes out at −2.30 eV, so neither is given as a value.", "Within 1.5 eV of the Fermi level the density of states, per eV and atom and averaged over about 0.1 eV, is highest (1.14) at −1.05 eV. It stays above half of that from −2.18 to −0.33 eV, which reaches beyond those 1.5 eV. Within 1.5 eV of the Fermi level it is lowest (0.064) at +0.80 eV."]}, "run_times": {"this_property": ["Our DFT code, r²SCAN single point with density of states, 2 runs (8 atoms, 324 k-points, 1,700-point k-mesh for the density of states): 38 to 39 s each on 16 vCPUs (AMD EPYC).", "Of these, the runs added for the analysis of the shells (methods run: r²SCAN) used 10 vCPU-minutes.", "Of these, the runs added for the analysis of the Fermi level (methods run: r²SCAN) used 10 vCPU-minutes.", "A calculation may also rest on runs that weren't added for it."]}}